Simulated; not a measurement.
{"compound": "Ir(C7H5O2)(CO)2", "formula": "C9H5IrO4", "g_per_mol": 369.4, "ligands_with_charges_guessed_from_their_bond_lengths": {"C7H5O2": "O=c1cccccc1[O-], bound by 2 O in the start", "CO": "[C-]#[O+], bound by 1 C in the start"}, "crystal": "This packing is hypothetical. The start is the measured structure of Rh(C7H5O2)(CO)2 (at 293 K, Steyl et al., 2004, doi:10.1107/S0108270104019304; COD 2014447), with its Rh replaced by Ir. A real crystal of the compound, if there is one, may pack or join in another way, which would probably make it less volatile. As it's used here, it's in P2_1/c and is made of molecules, with 4 C9H5IrO4 in a primitive cell.", "method": "Plane-wave PAW DFT in VASP 6.6.1, at 520 eV, without spin–orbit coupling. rev-vdW-DF2 relaxed the crystal, with its cell and in its starting symmetry unless a mode at Γ proved clearly unstable, and the free molecule. r²SCAN-D4, r²SCAN+rVV10 and, in all but the dearest crystals, PBE0-D4 are single points on those structures. The compound is taken to stay this crystal and to evaporate whole: melting, other crystal forms, the loss of a ligand and decomposition weren't calculated, so a value doesn't show that it can be sublimed. Each molecule is in a cube that keeps it over 9 Å from its images, with a dipole correction. The crystal's k-mesh is 5×2×1 for its energies, in a primitive cell of 3.5×11.4×21.7 Å. PBE0's exact exchange is cut off at 7 Å in both phases. No larger or smaller molecule was tried in the vapour. Its vibrations weren't calculated, so it has no vapour pressure, and the crystal's stability is untested.", "known_errors": ["In a check against measurements, rev-vdW-DF2 met our marks for enthalpies and temperatures, but missed our mark for changes between like compounds. They're mostly halides, carbonyls, cyclopentadienyls and β-diketonates, with no amide or alkoxide. Some vibrations, single points and gases' shapes were redone after its first scores.", "On 69 measured crystals the enthalpy's mean error was 13% in rev-vdW-DF2, 13% in r²SCAN-D4, 19% in r²SCAN+rVV10 and 11% in PBE0-D4, with biases of +8%, +3%, +17% and +3%. Part of that is the measurements', as two of one compound differ by 13% on average, in the 39 that have several. In rev-vdW-DF2 the change between 92 like pairs was off by 14 kJ/mol (81% of its mean size), with the right sign in 40 of the 53 changes of 10 kJ/mol or more.", "On 29, the kelvins at which a measured pressure is reached were off by 8%, 12%, 8% and 12%, in that order of methods, and the pressures by a mean 1.0, 1.6, 1.0 and 1.7 powers of ten. For the 16 metal-organics, hypothetical packings included, log10 of the calculated pressure over the measured one averaged +1.2, +1.9, +0.1 and +2.4, and 9 M(acac)3's entropies of sublimation were 12 to 20% too high, which r²SCAN+rVV10's high enthalpies offset.", "Hypothetical packings were off by 24% in 25 enthalpies and 15% in 6 temperatures, in rev-vdW-DF2. The worst temperature, ZrBr4's, was off by -44%.", "A second DFT program, our DFT code, repeated 44 early crystals' static energies on the same structures. It differed by a mean 1.5% in r²SCAN+rVV10, but was always lower in rev-vdW-DF2: by 4 to 7% for compounds with carbon, and by up to 18% for halides.", "In small crystals, 680 eV (six tested) or finer grids (five) moved the static energies by 0.6% at most. Another 3 Å on the least vacuum and the mesh's least repeat (eleven) moved them by up to 0.3%, or 2% in SbI3. A larger cell for the vibrations moved six crystals' entropies by up to 1.6%, and their lowest optical modes by up to 7%, but in 39 whose first cell had forces of over 0.04 eV/Å it moved the entropy by up to 6%, and in 17 of those a low mode by 10 to 58%. ", "For a random 30 early molecules of over 35 atoms, a longer search of the gas's shapes, from another seed, gained at most 0.6 kJ/mol (0.3% of the static energy). "], "spin": {"net_unpaired_electrons": "0", "about": "No other spin of the crystal's own molecule was calculated."}, "sublimation": [{"change": "Ir(C7H5O2)(CO)2, crystal → Ir(C7H5O2)(CO)2, gas", "static_energy_kJ_per_mol": {"rev-vdW-DF2": 114.8, "r²SCAN-D4": 114.4, "r²SCAN+rVV10": 127.2, "PBE0-D4": 111.9, "range": "15.3 kJ/mol, 13% of their mean size"}, "enthalpy_at_298_K_kJ_per_mol_guessed_as_2RT_less": {"rev-vdW-DF2": 109.8, "r²SCAN-D4": 109.4, "r²SCAN+rVV10": 122.3, "PBE0-D4": 107.0, "range": "15.3 kJ/mol, 14% of their mean size"}}], "parts_of_the_first_static_energy_kJ_per_mol": {"parting_the_rigid_molecules_in_rev-vdW-DF2": 116.8, "their_relaxing_in_the_gas_in_rev-vdW-DF2": -2.0, "the_D4_term_of_r²SCAN-D4": 62.1, "the_D4_term_of_PBE0-D4": 117.7}, "in_rev-vdW-DF2": {"mean_bonds_Å": {"relaxed_crystal": {"Ir–C": 1.844, "Ir–O": 2.046}, "gas": {"Ir–C": 1.845, "Ir–O": 2.042}}, "crystal": {"density_g_per_cm3": 2.89, "short_contacts_between_molecules_Å": {"O···H": 2.5, "C···C": 3.35, "C···H": 2.83, "Ir···Ir": 3.47}, "space_group": "P2_1/c", "hall_symbol": "-P 2ybc", "cell_Å_and_degrees": [3.474, 21.727, 11.361, 90.0, 98.039, 90.0], "fractional_sites": "Ir 0.0805 0.5891 0.7810; O 0.1508 0.4637 0.8950; O 0.3397 0.6481 0.0186; O 0.0217 0.6700 0.6882; O 0.8987 0.5585 0.6118; C 0.1237 0.5127 0.8521; C 0.2415 0.6241 0.9275; C 0.5352 0.6838 0.3035; C 0.6776 0.7274 0.3886; C 0.5128 0.6201 0.3183; C 0.8236 0.7190 0.5078; C 0.6332 0.5841 0.4180; C 0.8783 0.6647 0.5749; C 0.8021 0.6021 0.5326; H 0.4272 0.7016 0.2152; H 0.6712 0.7750 0.3567; H 0.3854 0.5948 0.2392; H 0.9125 0.7605 0.5593; H 0.5928 0.5342 0.4083"}, "gas": {"Ir(C7H5O2)(CO)2": {"search": "The learned potential OrbMol-v2 relaxed 16 shaken starts, with any groups turned, and no other isomer tried. DFT relaxed the shape that it has in the crystal's start, and the potential's lowest. They ended within 0.3 kJ/mol.", "ligand_atoms_at_bonding_distance": "Ir has 2 C and 2 O", "dipole_D": 7.01, "structure_Å": "Ir 0.652 0.095 -0.620; O 2.192 2.427 -1.736; O 2.169 -1.789 -2.409; O -0.497 -1.344 0.263; O -0.483 1.201 0.669; C 1.605 1.513 -1.315; C 1.591 -1.045 -1.724; C -3.575 -0.523 3.399; C -3.137 -1.694 2.778; C -3.123 0.778 3.173; C -2.163 -1.867 1.800; C -2.146 1.236 2.296; C -1.347 -0.918 1.161; C -1.339 0.524 1.392; H -4.362 -0.639 4.147; H -3.628 -2.614 3.106; H -3.606 1.555 3.772; H -1.981 -2.888 1.455; H -1.953 2.313 2.285"}}}, "run_times": ["r²SCAN single point on a molecule, to choose its spin, in VASP (19 atoms): 59 s on 16 vCPUs (AMD EPYC).", "rev-vdW-DF2 relaxation of a crystal and its cell in VASP (76 atoms): 2,107 s on 16 vCPUs (AMD EPYC).", "single points on a crystal, up to r²SCAN+rVV10, in VASP (76 atoms): 623 s on 16 vCPUs (AMD EPYC).", "single points on a crystal, up to PBE0, in VASP (76 atoms): 5,839 s on 32 vCPUs (AMD EPYC).", "rev-vdW-DF2 single point on a molecule in its crystal's shape, in VASP (19 atoms): 75 s on 16 vCPUs (Intel Xeon).", "a search of a molecule's shapes, with the learned potential OrbMol-v2 (19 atoms): 26 s on 8 vCPUs (Intel Xeon).", "rev-vdW-DF2 relaxation of a molecule in VASP, 2 runs (19 atoms): 435 to 530 s each on 16 vCPUs (Intel Xeon).", "single points on a molecule, up to r²SCAN+rVV10, in VASP (19 atoms): 225 s on 16 vCPUs (AMD EPYC).", "single points on a molecule, up to PBE0, in VASP (19 atoms): 184 s on 16 vCPUs (AMD EPYC)."]}